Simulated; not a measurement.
{"formula": "K3Pu2SbTe6", "space_group": "C2/m", "property": "magnetic ground state among collinear orders", "method": {"name": "r²SCAN+rVV10", "program": "dft", "known_error": "On compounds of Ce, Yb and the actinides in our tests, it told rightly whether a magnet has a net moment or is an antiferromagnet in 29 of 41, and gave moments to 30 of 43 that have no magnetic order."}, "notes": ["The moments are spins alone, and a site's is that within a sphere whose radius is about 0.4 of its atom's shortest bond.", "A label such as Te1 counts that element's sites, in the structure's order.", "The values with spin–orbit coupling rest on a further run, with no atom moved and the spins started along c. All the others leave it out. A small change in an actinide's spin doesn't show that the coupling matters little.", "A partly filled 5f shell has several states in r²SCAN, and a calculation can end in one that is up to 0.1 eV per atom above the lowest, with another gap and another ranking of the magnetic orders.", "The moments on plutonium are the spins alone, without the orbital moment, which opposes the spin and is usually as large or larger. The real moments on plutonium, and their order, may be quite different, or they may vanish. With five 5f electrons plutonium's real moment is about 1 μB at most, and with six it is zero, so a larger spin here doesn't mean a larger real moment.", "With moments on an open 5f shell, the gap in r²SCAN+rVV10 was typically one to two thirds of HSE06's in our tests, both without spin–orbit coupling, which may narrow them."], "caution": "Some of these results are doubtful; see the notes after them.", "values": {"magnetic_order": "antiferromagnetic", "kind_of_order_is_decided_in_this_method": true, "net_moment_μB_per_formula_unit": 0.0, "site_moments_μB": {"Pu": [4.97, -4.97], "Te1": [0.06, -0.06], "Te2": [0.05, -0.05, 0.0]}, "with_spin_orbit": {"sizes_of_spin_moments_μB": {"Pu": 4.8}}, "without_it_on_the_same_k_points": {"sizes_of_spin_moments_μB": {"Pu": 4.97}}, "list_of_orders": [{"order": "the ground state's order (spins opposed in none of the Pu–Pu pairs at 4.55 Å, half at 4.57 Å and none at 8.45 Å)", "energy_meV_per_magnetic_atom": -26}, {"order": "spins opposed in none of the Pu–Pu pairs at 4.55 Å, half at 4.57 Å and all at 8.45 Å", "energy_meV_per_magnetic_atom": -25}, {"order": "spins opposed in all of the Pu–Pu pairs at 4.55 Å, half at 4.57 Å and none at 8.45 Å", "energy_meV_per_magnetic_atom": -20}, {"order": "spins opposed in all of the Pu–Pu pairs at 4.55 Å, half at 4.57 Å and all at 8.45 Å", "energy_meV_per_magnetic_atom": -20}, {"order": "parallel spins", "energy_meV_per_magnetic_atom": 0}]}, "structure": {"cell": {"a": 7.937, "b": 13.633, "c": 8.452, "beta": 108.15}, "sites": [["K", "2a", 0, 0, 0], ["K", "4g", 0, 0.3327, 0], ["Pu", "4h", 0, 0.1667, 0.5], ["Sb", "2d", 0, 0.5, 0.5], ["Te", "4i", 0.2438, 0, 0.7109], ["Te", "8j", 0.2338, 0.3361, 0.7122]], "relaxed_in": "r²SCAN+rVV10", "starting_structure": "a calculated one from the Alexandria database"}, "ground_state": {"method": "r²SCAN+rVV10", "program": "dft", "energy_above_hull_meV_per_atom": 4}, "notes_on_the_results": {"notes": ["By their coarse meshes of k-points, the list's energies can be several meV off.", "Spins are parallel out to 4.55 Å, and opposed in half of the Pu–Pu pairs at 4.57 Å. The spins form (110) layers 2.2 to 4.4 Å apart, two up and two down.", "This is the lowest state found from 12 collinear starts. The list's distances and energies, per Pu, are from rougher runs with fewer k-points, on the structure relaxed from parallel spins. With the two compared states relaxed and with the full k-points, this state lies 1.3 meV per Pu below parallel spins. The list leaves out further states, from −20 up.", "The list's differences are far larger than the final runs', so its states probably have other fillings of the orbitals, and those differences aren't couplings of the spins.", "The ground state's band edges weren't searched for again with spin–orbit coupling, so its gap with that may be too wide."]}}